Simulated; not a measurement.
{"formula": "C16H17ClO2Sn", "space_group": "Cc", "property": "spin–orbit splittings at the band edges", "method": {"name": "r²SCAN with spin–orbit coupling", "program": "dft", "known_error": "In our tests on 11 semiconductors with no atom heavier than tellurium, r²SCAN's split-off energies were typically 5% under the measured ones (in Carrier and Wei, arXiv:cond-mat/0403409), while its gaps are usually too narrow, and its spin splittings have had only one test against measurement (Sakano et al., arXiv:1205.3005)."}, "notes": ["The bands, and so the gap, were made self-consistent with spin–orbit coupling, with no atom moved.", "Coordinates of k are in the reciprocal axes of the conventional cell.", "The remaining notes are on the crystal's structure and ground state.", "The gap in r²SCAN+rVV10 is typically 20 to 30% too narrow, by our tests."], "values": {"r²SCAN_gap_without_the_coupling_eV": 4.66, "r²SCAN_gap_with_the_coupling_eV": 4.65, "valence_top_at": "Γ", "conduction_bottom_at": "near k = (0, 0.75, 0)", "valence_spin_splitting_meV": 0, "valence_spin_splitting_coefficient_α_eV_Å": "under 0.05", "conduction_spin_splitting_meV": 6}, "structure": {"cell": {"a": 11.899, "b": 12.24, "c": 10.725, "beta": 94.64}, "sites": [["Sn", "4a", 0.0041, 0.0581, -0.0009], ["H", "4a", -0.0244, 0.2138, 0.5441], ["H", "4a", 0.0021, 0.4353, 0.3574], ["H", "4a", 0.0522, 0.3429, 0.9168], ["H", "4a", 0.0894, 0.4825, 0.0835], ["H", "4a", 0.1446, 0.1052, 0.4553], ["H", "4a", 0.1617, 0.1489, 0.2262], ["H", "4a", 0.1602, 0.3043, 0.3731], ["H", "4a", 0.2012, 0.0213, 0.5781], ["H", "4a", 0.1988, 0.0375, 0.7989], ["H", "4a", 0.1992, 0.2973, 0.7762], ["H", "4a", 0.2601, 0.118, 0.9226], ["H", "4a", 0.2735, 0.4259, 0.6088], ["H", "4a", 0.3184, 0.0106, 0.3916], ["H", "4a", 0.3494, 0.0835, 0.6874], ["H", "4a", 0.3526, 0.2342, 0.536], ["H", "4a", 0.3419, 0.3109, 0.0988], ["H", "4a", 0.3849, 0.3884, 0.8012], ["C", "4a", 0.0062, 0.1948, 0.1218], ["C", "4a", 0.0031, 0.3683, 0.2915], ["C", "4a", 0.0926, 0.2071, 0.2169], ["C", "4a", 0.0916, 0.2938, 0.3009], ["C", "4a", 0.1326, 0.3843, 0.9279], ["C", "4a", 0.1628, 0.0205, 0.482], ["C", "4a", 0.1536, 0.4626, 0.0209], ["C", "4a", 0.2156, 0.3589, 0.8484], ["C", "4a", 0.239, 0.0343, 0.8939], ["C", "4a", 0.2576, 0.4851, 0.5342], ["C", "4a", 0.32, 0.4108, 0.862], ["C", "4a", 0.3418, 0.4893, 0.9553], ["C", "4a", 0.4175, 0.1424, 0.696], ["C", "4a", 0.4194, 0.228, 0.6111], ["C", "4a", 0.4277, 0.2839, 0.1264], ["C", "4a", 0.478, 0.3618, 0.2261], ["O", "4a", 0.0042, 0.0446, 0.6919], ["O", "4a", 0.4876, 0.3294, 0.3385], ["Cl", "4a", 0.42, 0.1447, 0.1745]], "relaxed_in": "r²SCAN+rVV10", "starting_structure": "a measured one from the Crystallography Open Database"}, "ground_state": {"method": "r²SCAN+rVV10", "program": "dft", "energy_above_hull_meV_per_atom": 209, "magnetic_order": "none"}, "notes_on_the_results": {"notes": ["Without the coupling, neither edge is a threefold level that lies clear of the other bands, so no split-off energy is given.", "Spins at the valence edge: the band's two branches lie within 1 meV of each other. Near Γ they have no splitting that is linear in k, or one with a coefficient under 0.05 eV Å. The fit gives about 0.008, which is too small to be resolved here.", "Spins at the conduction edge: the band's two branches lie 6.4 meV apart. The edge lies 0.128 Å⁻¹ from the zone-boundary point k = (0, 1, 0), where time reversal makes them meet, and 7.2 meV lower than the band there. That is more than the splitting, so the edge has been moved by something else, and no linear coefficient describes it.", "The remaining notes are on the crystal's structure and ground state.", "Its volume ends 8% smaller than in the measured structure from which it began. The calculation leaves out thermal and zero-point expansion."]}, "run_times": {"this_property": ["r²SCAN single point, 2 runs (74 atoms): 17 s (18 k-points) and 51 s (63 k-points) on 16 vCPUs (AMD EPYC).", "r²SCAN single point with band energies, 3 runs (74 atoms, 18 k-points): from 31 s (bands at 15 k-points) to 66 s (bands at 59 k-points) on 16 vCPUs (AMD EPYC), summing to 2.4 min.", "r²SCAN+SOC single point with band energies (74 atoms, 18 k-points, with a search for the band edges over many further k-points): 3.1 min on 16 vCPUs (AMD EPYC).", "Together these used 1.8 vCPU-hours."]}}